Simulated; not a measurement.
{"formula": "MgO", "space_group": "Fm-3m", "property": "the elastic constants, and the bulk, shear and Young's moduli", "method": {"name": "small strains, starting from the crystal as relaxed in PBEsol", "program": "our DFT code", "run_in": "PBEsol", "as_run": ["Our DFT code strained the relaxed crystal, in PBEsol."], "in_general": "The cell is strained slightly along each independent direction, its atoms are relaxed, and the elastic constants are read from the stresses, in the ground state's own method and magnetic order. The moduli are Hill's means for a dense polycrystal at 0 K. They say how a perfect crystal gives at first, and nothing of when it yields or breaks. Our DFT code, VASP or ABINIT gives the forces and stresses, and our own scripts fit the constants to them. Outside our DFT code they also relax the atoms, and they correct VASP's stress for its cutoff."}, "notes": ["Our DFT code strained the relaxed crystal, in PBEsol."], "values": {"bulk_modulus_in_GPa": 158, "shear_modulus_in_GPa": 126, "Young's_modulus_in_GPa": 298}, "structure": {"cell": {"a": 4.214}, "sites": [["Mg", "4a", 0, 0, 0], ["O", "4b", 0.5, 0.5, 0.5]], "relaxed_in": "PBEsol", "starting_structure": "a measured one from the Crystallography Open Database"}, "notes_on_the_results": {"notes": ["Elastic constants in GPa (atoms relaxed under strains of about 1%): C₁₁ = 293, C₁₂ = 89.9, C₄₄ = 144.", "A polycrystal, by Hill's mean: bulk modulus 158 GPa, shear modulus 126 GPa, Young's modulus 298 GPa, Poisson's ratio 0.19."]}, "run_times": {"this_calculation": ["Our DFT code, PBEsol relaxation in a fixed cell for the elastic constants, 2 runs (2 atoms, 10×10×10 k-mesh, 1 step): 6 s each on 4 vCPUs (Intel Xeon)."]}}